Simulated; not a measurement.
{"formula": "C20H19Br", "space_group": "Pc", "property": "effective masses", "method": {"name": "r²SCAN+rVV10 without spin–orbit coupling or phonons, as the bare bands' conductivity masses, averaged over each edge's carriers at 300 K", "program": "The DFT code and BoltzTraP2 26.3.1"}, "notes": ["A carrier's mass is the harmonic mean over directions.", "The distance to the next band is the least at one k-point, among the states within 0.1 eV of the edge.", "A density-of-states mass gives the effective density of states at 300 K, and can lie under the conductivity mass where a band isn't parabolic.", "Coordinates of k are in the reciprocal axes of the conventional cell.", "The remaining notes are on the crystal's structure and ground state.", "In a crystal of molecules, the gap in r²SCAN+rVV10 was typically 35 to 45% narrower than by G₀W₀ in our tests."], "values": {"electron_mass_mₑ": 3.3, "electron_masses_by_direction_mₑ": {"at 14° from the normal to the bc plane": 1.9, "along b": 4.4, "at 14° from c": 6.0}, "electron_density_of_states_mass_mₑ": 2.7, "effective_density_of_conduction_states_at_300_K_per_cm3": 1.1e+20, "conduction_bottom_at": "Γ", "distance_to_the_next_conduction_band_eV": 0.04, "hole_mass_mₑ": 17, "hole_masses_by_direction_mₑ": {"at 14° from the normal to the ab plane": 10, "along b": 21, "at 14° from a": 35}, "hole_density_of_states_mass_mₑ": 13, "effective_density_of_valence_states_at_300_K_per_cm3": 1.2e+21, "valence_top_at": "near k = (0.01, 0, −0.42)", "distance_to_the_next_valence_band_eV": 0.0}, "structure": {"cell": {"a": 5.882, "b": 15.719, "c": 9.314, "beta": 120.54}, "sites": [["C", "2a", 0, 0.0184, 0], ["C", "2a", -0.0049, 0.2654, 0.4173], ["C", "2a", 0.1017, 0.0976, 0.9531], ["C", "2a", 0.1904, 0.1325, 0.5705], ["C", "2a", 0.2082, 0.0475, 0.5867], ["C", "2a", 0.3156, 0.4384, 0.6739], ["C", "2a", 0.3417, 0.3865, 0.8021], ["C", "2a", 0.4754, 0.4276, 0.6056], ["C", "2a", 0.4873, 0.2133, 0.3196], ["C", "2a", 0.5257, 0.3209, 0.8594], ["C", "2a", 0.5267, 0.2912, 0.2647], ["C", "2a", 0.6584, 0.362, 0.6644], ["C", "2a", 0.6862, 0.3061, 0.7902], ["C", "2a", 0.6991, 0.1607, 0.4201], ["C", "2a", 0.7711, 0.1425, 0.0227], ["C", "2a", 0.7827, 0.3177, 0.3161], ["C", "2a", 0.872, 0.236, 0.8344], ["C", "2a", 0.8935, 0.0572, 0.1066], ["C", "2a", 0.9105, 0.1673, 0.9303], ["C", "2a", 0.9577, 0.1849, 0.4675], ["H", "2a", 0.0579, 0.0676, 0.2337], ["H", "2a", 0.1216, 0.0886, 0.8437], ["H", "2a", 0.1943, 0.2864, 0.458], ["H", "2a", 0.2177, 0.3961, 0.8558], ["H", "2a", 0.2985, 0.1132, 0.0584], ["H", "2a", 0.2894, 0.1939, 0.2855], ["H", "2a", 0.3735, 0.1682, 0.6394], ["H", "2a", 0.4033, 0.0217, 0.6735], ["H", "2a", 0.3596, 0.3315, 0.186], ["H", "2a", 0.4553, 0.4684, 0.5061], ["H", "2a", 0.5411, 0.2814, 0.9589], ["H", "2a", 0.5591, 0.1359, 0.9338], ["H", "2a", 0.6635, 0.1021, 0.4666], ["H", "2a", 0.7532, 0.0153, 0.1158], ["H", "2a", 0.7794, 0.3524, 0.6086], ["H", "2a", 0.7906, 0.1902, 0.1137], ["H", "2a", 0.8173, 0.3794, 0.2783], ["H", "2a", 0.8338, 0.0083, 0.3865], ["H", "2a", 0.9873, 0.2387, 0.7729], ["Br", "2a", 0.0464, 0.477, 0.0841]], "relaxed_in": "r²SCAN+rVV10", "starting_structure": "a measured one from the Crystallography Open Database"}, "ground_state": {"method": "r²SCAN+rVV10", "program": "dft", "energy_above_hull_meV_per_atom": 152, "magnetic_order": "none"}, "notes_on_the_results": {"notes": ["The remaining notes are on the crystal's structure and ground state.", "Its volume ends 6% smaller than in the measured structure from which it began. The calculation leaves out thermal and zero-point expansion."], "on_the_method": {"known_error": "We have no test on crystals of molecules or on bands as narrow as its electrons' and holes', whose masses depend strongly on the functional, and whose real carriers often hop as small polarons."}}, "run_times": {"this_property": ["r²SCAN+rVV10 single point with band energies, 6 runs (80 atoms, 12 k-points): from 13 s (bands at 1 k-point) to 2.9 min (bands at 320 k-points) on 16 vCPUs (AMD EPYC), summing to 9.1 min.", "BoltzTraP2, band interpolation and Boltzmann transport (80 atoms, 8 bands, 198 irreducible k-points): 3 s on 4 vCPUs (Intel Xeon).", "Together these used 2.4 vCPU-hours."]}}